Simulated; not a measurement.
{"formula": "K2BiScSe4", "space_group": "P2/m", "property": "band gap", "method": {"name": "HSE06, without phonons or spin–orbit coupling, but for the values that name the coupling", "program": "dft", "known_error": "In our tests on 56 compounds of Tl, Pb or Bi, HSE06 without spin–orbit coupling missed the measured gap by 0.5 eV on average, and was usually too wide."}, "notes": ["The change that spin–orbit coupling makes to the gap is from HSE06 made self-consistent with it.", "In our tests on 16 gaps under 4 eV, HSE06 with the coupling was 0.2 eV narrower than measured on average, and it can be 1 eV narrower in an ionic crystal.", "Coordinates of k are in the reciprocal axes of the conventional cell."], "structure": {"cell": {"a": 7.206, "b": 4.11, "c": 7.891, "beta": 107.21}, "sites": [["K", "1a", 0, 0, 0], ["K", "1e", 0.5, 0.5, 0], ["Bi", "1f", 0, 0.5, 0.5], ["Sc", "1g", 0.5, 0, 0.5], ["Se", "2m", 0.2546, 0, 0.709], ["Se", "2n", 0.2823, 0.5, 0.2997]], "relaxed_in": "r²SCAN+rVV10", "starting_structure": "a calculated one from the Alexandria database"}, "values": {"band_gap_eV": 2.37, "gap_type": "indirect", "valence_top_at": "zone-boundary point k = (0.5, 0, 0)", "conduction_bottom_at": "zone-boundary point k = (0, 0, 0.5)", "least_direct_gap_eV": 2.55, "least_direct_gap_at": "zone-boundary point k = (0.5, 0, 0)", "band_gap_with_spin_orbit_eV": 1.83, "least_direct_gap_with_spin_orbit_eV": 1.92}, "ground_state": {"method": "r²SCAN+rVV10", "program": "dft", "energy_above_hull_meV_per_atom": 11, "band_gap_eV": 1.98, "band_gap_with_spin_orbit_eV": 1.58, "magnetic_order": "none"}, "run_times": {"this_property": ["HSE06 single point with band energies (8 atoms, 50 k-points, bands at 9 k-points): 13 s on 16 vCPUs (AMD EPYC).", "HSE06 single point (8 atoms, 16 k-points): 11 s on 16 vCPUs (Intel Xeon).", "HSE06+SOC single point (8 atoms, 16 k-points): 63 s on 16 vCPUs (Intel Xeon).", "Together these used 23 vCPU-minutes."]}}